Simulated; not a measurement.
{"formula": "GaAlSb2", "space_group": "P-4m2", "property": "a dopant's or impurity's charge states, levels and formation energy", "of": {"defect": "Ag on Al's site"}, "series": ["Guests on Al's site in GaAlSb2 (P-4m2)", "Ag on Al's site in different crystals"], "results": {"r²SCAN+rVV10": {"method": {"name": "r²SCAN+rVV10 supercell at one k-point, searched from several starting structures in PBEsol, corrected for its size, and set against HSE06's band edges, with the energies of the states that are stable or nearly so from a larger supercell of 96 atoms at four k-points", "program": "VASP 6.6.1 for the supercells and the alignment of the band edges, and our DFT code for the host's permittivities, gap in HSE06 and competing phases, with our own scripts for the search, the relaxations and the size correction", "known_error": "As it's run here, against 33 measured levels of 4d and 5d metals on a site (21 in Si or Ge), this method was 0.18 eV off on average, or 14% of the gap (35% at worst), and mostly too high, where guessing mid-gap is 26% off. Any that it didn't find in the gap (5) count as at its edge. That passed our mark. The tests of the method as it's run here weren't blind: the calculation, and our rules for which values count, were refined after results on those cases had been seen, though nothing was fitted to them. Formation energies were checked only for 8 interstitial 3d metals in Si, and were 0.43 eV (16%) from measured ones on average, and mostly too low.", "formation_energies": "They are VASP's, all raised by 0.06 eV, which is our DFT code's difference from it on single points at a charge of −2, each with its own elements. That is because VASP's PAW files here are lighter."}, "values": {"host_band_gap_in_HSE06_eV": 1.09, "stable_charges": [0, -1, -2], "further_charges_may_be_stable": true, "transition_levels": [{"charges": "0/-1", "above_valence_band_eV": 0.34, "below_conduction_band_eV": 0.75}, {"charges": "-1/-2", "above_valence_band_eV": 0.46, "below_conduction_band_eV": 0.63}], "formation_energy_with_fermi_level_at_valence_band_top_eV": {"0": 1.7, "-1": 2.04, "-2": 2.5}, "formation_energy_with_fermi_level_in_mid_gap_eV": 1.41, "growth_for_these_energies": {"favours_the_defect": "most", "chemical_potentials_from_elements_at_0_K_eV": {"Ag": 0.0, "Al": -0.48}, "in_equilibrium_with": ["elemental Ag", "elemental Sb", "solid AlSb from the Materials Project"]}, "unpaired_electrons": {"0": null, "-1": 1, "-2": 0}}, "bader_charges": {"method": "Bader's partition of r²SCAN+rVV10's density in our DFT code, on VASP's structures and spins, in units of e. They are usually much smaller than formal charges.", "by_the_cell's_charge": {"0": {"guest": -0.14, "atom_that_it_replaces": 1.84, "nearest_neighbours": [{"element": "Sb", "count": 4, "mean_charge": -0.64, "in_the_perfect_crystal": -1.12}]}, "−1": {"guest": -0.16, "atom_that_it_replaces": 1.84, "nearest_neighbours": [{"element": "Sb", "count": 4, "mean_charge": -0.69, "in_the_perfect_crystal": -1.12}]}, "−2": {"guest": -0.17, "atom_that_it_replaces": 1.84, "nearest_neighbours": [{"element": "Sb", "count": 4, "mean_charge": -0.74, "in_the_perfect_crystal": -1.12}]}}}, "second_code": {"method": "Our DFT code repeated the stable states in r²SCAN+rVV10 as single points on VASP's structures and spins, with its own PAW files and its own energies of the elements. It then searched each for a lower electronic state, with the spin free and the atoms held. The structures, the band edges, any change in a larger supercell and any hydrogen-like estimate are taken from the first calculation, so those aren't checked.", "levels_above_valence_band": {"(0/−1)": {"VASP_eV": 0.34, "dft_eV": 0.35, "difference_as_percent_of_the_gap": 0.5}, "(−1/−2)": {"VASP_eV": 0.46, "dft_eV": 0.46, "difference_as_percent_of_the_gap": -0.4}}, "formation_energy_from_the_elements_in_mid_gap": {"VASP_eV": 1.83, "dft_eV": 1.89, "difference_as_percent": 3.1}, "search_by_charge": {"0": "It found a state 0.11 eV below its first run, with no net spin.", "−1": "It found no state more than 0.05 eV lower.", "−2": "It found no state more than 0.05 eV lower."}}}, "HSE06": {"method": {"name": "HSE06 supercell at one k-point, with the atoms relaxed from where r²SCAN+rVV10 left them after a search in PBEsol, and corrected for its size, with r²SCAN+rVV10's changes of energy in a larger supercell of 96 atoms at four k-points", "program": "Our DFT code, after the semilocal runs in VASP 6.6.1, with our own scripts for the search, the relaxations and the size correction", "known_error": "As it's run here, against 33 measured levels of 4d and 5d metals on a site (21 in Si or Ge), this method was 0.12 eV off on average, or 10% of the gap (32% at worst), and mostly too high, where guessing mid-gap is 26% off. Any that it didn't find in the gap (6) count as at its edge. That passed our mark. The tests of the method as it's run here weren't blind: the calculation, and our rules for which values count, were refined after results on those cases had been seen, though nothing was fitted to them."}, "values": {"host_band_gap_eV": 1.09, "stable_charges": [0, -1, -2], "transition_levels": [{"charges": "0/-1", "above_valence_band_eV": 0.23, "below_conduction_band_eV": 0.87, "doubt": "Its hole may be widely spread, which in so small a cell makes it too deep"}, {"charges": "-1/-2", "above_valence_band_eV": 0.54, "below_conduction_band_eV": 0.55, "doubt": "Its hole may be widely spread, which in so small a cell makes it too deep"}]}}, "DD-RSH-CAM": {"method": {"name": "DD-RSH-CAM supercell at one k-point, with the atoms relaxed from where r²SCAN+rVV10 left them after a search in PBEsol, and corrected for its size, with r²SCAN+rVV10's changes of energy in a larger supercell of 96 atoms at four k-points", "program": "Our DFT code, after the semilocal runs in VASP 6.6.1, with our own scripts for the search, the relaxations and the size correction", "known_error": "As it's run here, against 31 measured levels of 4d and 5d metals on a site (21 in Si or Ge), this method was 0.17 eV off on average, or 13% of the gap (32% at worst), and mostly too high, where guessing mid-gap is 25% off. Any that it didn't find in the gap (6) count as at its edge. That passed our mark. It gave no value for 2 more. The tests of the method as it's run here weren't blind: the calculation, and our rules for which values count, were refined after results on those cases had been seen, though nothing was fitted to them."}, "values": {"host_band_gap_eV": 1.16, "stable_charges": [0, -1, -2], "transition_levels": [{"charges": "0/-1", "above_valence_band_eV": 0.26, "below_conduction_band_eV": 0.9, "doubt": "Its hole may be widely spread, which in so small a cell makes it too deep"}, {"charges": "-1/-2", "above_valence_band_eV": 0.57, "below_conduction_band_eV": 0.59, "doubt": "Its hole may be widely spread, which in so small a cell makes it too deep"}]}}}, "agreement": "The functionals r²SCAN+rVV10, HSE06 and DD-RSH-CAM agree that this defect can turn negative (an acceptor level), and that it is stable at a charge of 0, −1 and −2. A level counts here however deep it is, and needn't dope the crystal. Further charges may be stable in r²SCAN+rVV10. Of the levels that can be compared, (0/−1) differs most: r²SCAN+rVV10, HSE06 and DD-RSH-CAM put it 31%, 21% and 22% of the way up their gaps, and differ by 10% of the gap. These results aren't independent: the hybrids start from r²SCAN+rVV10's structures and spins, or from each other's, and try no other charge, and r²SCAN+rVV10 takes HSE06's band edges.", "formation_energy_from_the_elements_in_mid_gap": {"about": "The guest comes from its element at 0 K, and any atom that it replaces returns to its own, so no compound limits their chemical potentials. The Fermi level is in the middle of HSE06's gap, and each method has its own lowest charge there. The elements have r²SCAN's structures and magnetic orders in each method, but for weak moments and moves worth under 0.05 eV, and any change that r²SCAN found in a larger supercell is added in each. Unless it's noted otherwise, the r²SCAN and rev-vdW-DF2 values are VASP's, shifted by our DFT code's difference from it on single points in r²SCAN. The HSE06 value comes from the same code and supercells as its levels, with no dispersion forces. The rev-vdW-DF2 value comes from single points in VASP on r²SCAN's structures and spins, at each charge within 0.5 eV of the lowest in r²SCAN. HSE06's and rev-vdW-DF2's formation energies haven't been checked against measurements.", "r²SCAN+rVV10": {"program": "VASP, shifted towards our DFT code", "charge": -2, "energy_eV": 1.89}, "HSE06": {"program": "our DFT code", "charge": -2, "energy_eV": 1.76, "by_charge_with_fermi_level_at_valence_band_top_eV": {"0": 2.09, "−1": 2.31, "−2": 2.86}}, "rev-vdW-DF2": {"program": "VASP, shifted towards our DFT code", "charge": -2, "energy_eV": 1.71}, "agreement": {"on_the_sign": "they agree", "spread_eV": 0.18, "spread_as_percent_of_the_mean_size": 10}}, "explaining_quantities": {"about": "These are for the first supercell, and the charges that came out stable, except those whose energy is only an estimate. Each functional relaxes from the last one's structure, and stops once it's predicted to gain under 8 meV more (16 in r²SCAN, after its first step), so distances may be a few hundredths of an Å off its own minimum, or still the last one's. One k-point can split bonds that should be equal, by as much as 6% for a soft centre in a narrow gap, and so a splitting of that size doesn't show a real distortion. A guest's move off its site may be false too. Orbitals are Kohn–Sham ones at the supercell's one k-point, which misses the band edges, and count from that functional's own valence-band top with no correction for the cell's charge, so they aren't transition levels. The nearest atoms needn't all be bonded.", "host_band_edges_on_r²SCAN+rVV10's_structure_with_the_mean_potentials_aligned": {"r²SCAN+rVV10": {"valence_band_top_eV": 0.0, "conduction_band_bottom_eV": 0.73}, "HSE06": {"valence_band_top_eV": -0.23, "conduction_band_bottom_eV": 0.86}}, "host_static_permittivity_in_r²SCAN_principal_values": [13.6, 13.6, 13.6], "r²SCAN+rVV10": {"moments_and_shares": "within VASP's atomic spheres", "nearest_atoms_of_the_replaced_atom_Å": {"Sb": [2.66, 2.66, 2.66, 2.66]}, "by_charge": {"0": {"is_settled": false, "nearest_atoms_Å": {"Sb": [2.66, 2.67, 2.69, 2.69]}, "guest_off_its_site_Å": 0.03, "largest_move_of_a_host_atom_Å": 0.08, "the_cell's_moment_μB": 2, "moment_on_the_guest_μB": 0.13, "highest_filled_orbital": {"eV": 0.05, "percent_on_the_guest": 8}, "lowest_empty_orbital": {"eV": 0.02, "percent_on_the_guest": 16}}, "-1": {"nearest_atoms_Å": {"Sb": [2.66, 2.66, 2.68, 2.69]}, "guest_off_its_site_Å": 0.02, "largest_move_of_a_host_atom_Å": 0.07, "the_cell's_moment_μB": 1, "moment_on_the_guest_μB": 0.06, "highest_filled_orbital": {"eV": 0.12, "percent_on_the_guest": 10}, "lowest_empty_orbital": {"eV": 0.32, "percent_on_the_guest": 13}}, "-2": {"nearest_atoms_Å": {"Sb": [2.66, 2.66, 2.66, 2.67]}, "guest_off_its_site_Å": 0.02, "largest_move_of_a_host_atom_Å": 0.09, "the_cell's_moment_μB": 0, "highest_filled_orbital": {"eV": 0.26, "percent_on_the_guest": 14}, "lowest_empty_orbital": {"eV": 1.54, "percent_on_the_guest": 1}}}}, "HSE06": {"moments_and_shares": "Hirshfeld's and Voronoi's, in our DFT code", "nearest_atoms_of_the_replaced_atom_Å": {"Sb": [2.65, 2.65, 2.66, 2.66]}, "by_charge": {"0": {"nearest_atoms_Å": {"Sb": [2.67, 2.69, 2.72, 2.72]}, "guest_off_its_site_Å": 0.03, "largest_move_of_a_host_atom_Å": 0.09, "the_cell's_moment_μB": 2, "moment_on_the_guest_μB": 0.2, "highest_filled_orbital": {"eV": 0.0, "percent_on_the_guest": 5}, "lowest_empty_orbital": {"eV": 0.25, "percent_on_the_guest": 12}}, "-1": {"nearest_atoms_Å": {"Sb": [2.67, 2.67, 2.7, 2.7]}, "guest_off_its_site_Å": 0.01, "largest_move_of_a_host_atom_Å": 0.08, "the_cell's_moment_μB": 1, "moment_on_the_guest_μB": 0.1, "highest_filled_orbital": {"eV": 0.09, "percent_on_the_guest": 7}, "lowest_empty_orbital": {"eV": 0.52, "percent_on_the_guest": 10}}, "-2": {"nearest_atoms_Å": {"Sb": [2.67, 2.68, 2.68, 2.68]}, "guest_off_its_site_Å": 0.01, "largest_move_of_a_host_atom_Å": 0.07, "the_cell's_moment_μB": 0, "highest_filled_orbital": {"eV": 0.21, "percent_on_the_guest": 9}, "lowest_empty_orbital": {"eV": 1.92, "percent_on_the_guest": 1}}}}, "DD-RSH-CAM": {"moments_and_shares": "Hirshfeld's and Voronoi's, in our DFT code", "nearest_atoms_of_the_replaced_atom_Å": {"Sb": [2.65, 2.65, 2.65, 2.65]}, "by_charge": {"0": {"nearest_atoms_Å": {"Sb": [2.68, 2.69, 2.72, 2.72]}, "guest_off_its_site_Å": 0.03, "largest_move_of_a_host_atom_Å": 0.1, "the_cell's_moment_μB": 2, "moment_on_the_guest_μB": 0.18, "highest_filled_orbital": {"eV": 0.01, "percent_on_the_guest": 5}, "lowest_empty_orbital": {"eV": 0.31, "percent_on_the_guest": 10}}, "-1": {"nearest_atoms_Å": {"Sb": [2.68, 2.68, 2.7, 2.71]}, "guest_off_its_site_Å": 0.01, "largest_move_of_a_host_atom_Å": 0.09, "the_cell's_moment_μB": 1, "moment_on_the_guest_μB": 0.09, "highest_filled_orbital": {"eV": 0.09, "percent_on_the_guest": 6}, "lowest_empty_orbital": {"eV": 0.58, "percent_on_the_guest": 9}}, "-2": {"nearest_atoms_Å": {"Sb": [2.68, 2.68, 2.68, 2.69]}, "guest_off_its_site_Å": 0.01, "largest_move_of_a_host_atom_Å": 0.08, "the_cell's_moment_μB": 0, "highest_filled_orbital": {"eV": 0.21, "percent_on_the_guest": 8}, "lowest_empty_orbital": {"eV": 1.92, "percent_on_the_guest": 1}}}}}, "structure": {"host": {"relaxed_in": "r²SCAN+rVV10", "relaxed_by": "our DFT code", "cell": {"a": 4.338, "c": 6.129}, "sites": [["Ga", "1a", 0, 0, 0], ["Al", "1c", 0.5, 0.5, 0.5], ["Sb", "2g", 0, 0.5, 0.2487]], "starting_structure": "an ordered model of a disordered alloy, made by putting other elements into a structure from the Materials Project or the Crystallography Open Database and relaxing it with the learned potential PET-OMat"}, "defect_in_r²SCAN+rVV10": {"supercell_vectors_Å": [[-4.338, -8.677, -6.129], [4.338, -8.677, 6.129], [-8.677, 4.338, 6.129]], "the_16_nearest_atoms_from_the_guest_by_charge_Å": {"0, not settled": [["Sb", -2.21, 0.02, -1.47], ["Sb", 2.23, 0.01, -1.47], ["Sb", 0.0, -2.19, 1.57], ["Sb", 0.01, 2.19, 1.57], ["Ga", 2.17, -2.14, -3.01], ["Ga", 2.16, 2.16, -3.01], ["Ga", -2.2, -2.12, -3.02], ["Ga", -2.21, 2.15, -3.03], ["Ga", -2.17, 2.17, 3.06], ["Al", 0.01, -4.34, 0.01], ["Ga", 2.15, -2.18, 3.08], ["Ga", -2.17, -2.17, 3.07], ["Ga", 2.16, 2.19, 3.07], ["Al", -0.03, 4.35, 0.03], ["Al", 4.39, 0.0, 0.01], ["Al", -4.4, 0.01, -0.01]], "-1": [["Sb", 2.18, 0.0, -1.52], ["Sb", -2.17, -0.01, -1.54], ["Sb", 0.0, -2.14, 1.61], ["Sb", 0.01, 2.15, 1.61], ["Al", -0.01, 4.28, 0.02], ["Al", 0.02, -4.28, 0.03], ["Ga", 2.2, 2.12, -3.06], ["Ga", -2.21, 2.12, -3.06], ["Ga", -2.2, -2.14, -3.06], ["Ga", 2.22, -2.13, -3.05], ["Al", -4.33, -0.01, -0.05], ["Al", 4.34, 0.01, -0.02], ["Ga", -2.15, 2.19, 3.09], ["Ga", 2.15, -2.2, 3.1], ["Ga", -2.16, -2.2, 3.1], ["Ga", 2.16, 2.21, 3.1]], "-2": [["Sb", -2.17, 0.0, -1.55], ["Sb", 0.0, -2.16, 1.56], ["Sb", 2.18, 0.01, -1.54], ["Sb", 0.01, 2.17, 1.55], ["Al", 0.01, -4.3, 0.06], ["Al", -0.03, 4.32, 0.05], ["Ga", 2.19, 2.13, -3.05], ["Al", 4.32, 0.03, -0.02], ["Al", -4.32, 0.0, -0.05], ["Ga", 2.22, -2.12, -3.05], ["Ga", -2.22, -2.13, -3.05], ["Ga", -2.22, 2.13, -3.05], ["Ga", -2.12, 2.21, 3.07], ["Ga", -2.13, -2.19, 3.08], ["Ga", 2.12, -2.2, 3.08], ["Ga", 2.12, 2.25, 3.08]]}}}, "notes": {"on all the methods": ["Charges from +2 to −4 were calculated, in a supercell of 48 atoms whose images lie 11.5 Å apart. There, at one mean-value k-point, away from Γ, VASP relaxed 49 defect structures with PBEsol, and then, with r²SCAN+rVV10, the best at each charge that the defect held. A relaxation stops, often at its first step in the second functional, once it is predicted to gain under 4 meV more in the first or 8 meV in the second (16 after its first step), and that gain is counted. One that runs out of steps may have up to 50 meV left. The size correction (after Kumagai and Oba) uses a static permittivity of 13.6. Of the structures in PBEsol, 24 began from random distortions, at charges of +1, 0, −1 and −2. Where PBEsol left other forms near the best there, the lowest few were relaxed in r²SCAN+rVV10 too. That stage found no clearly lower state that is counted.", "Only the nearest neighbours are listed, so longer bonds may be left out.", "Every value leaves out spin–orbit coupling, which in r²SCAN+rVV10 narrows the host's gap by 0.21 eV (28%).", "The host was relaxed with its symmetry kept. On a coarser k-mesh that both codes took, VASP's gap with the supercell's PAW files differs from our DFT code's in HSE06 by +0.032 eV (+2.9%), and in DD-RSH-CAM by +0.132 eV (+11.2%). The conduction-band bottom is set by our DFT code's gap, so depths below it from VASP's cells would change by as much against VASP's own.", "DD-RSH-CAM's share of exact exchange comes from the electronic permittivity in r²SCAN, and wasn't made self-consistent. Fitted to the screening in the random-phase approximation on r²SCAN's bands, its inverse range is 1.15 Å⁻¹.", "The search can still miss a lower structure. In 91 settled defects of a random sample, twelve further random starting structures at each charge that they held lowered the least energy at some Fermi level by over 0.1 eV in 11, in r²SCAN's first supercell. The median of those falls was 0.4 eV (17% of the gap), and the largest 1.9 eV. Counting unstable charges too, 27 of 424 states fell by over 0.1 eV. This record's values include no such further random structures.", "To scale any error here, 0.1 eV is 9.1% of this crystal's gap in HSE06. The tests and other runs of ours that the methods' notes cite mostly used earlier builds of the programs."], "on r²SCAN+rVV10": ["At a charge of 0, r²SCAN+rVV10 in our DFT code has a state with no net spin that lies 0.11 eV lower on the same structure. It has a carrier in a wide orbital, which that functional's narrow gap favours, so it may be false.", "Aligned by the mean electrostatic potential, HSE06's valence-band top lies 0.23 eV below r²SCAN+rVV10's, and its conduction-band bottom 0.13 eV above r²SCAN+rVV10's, whose gap is 0.73 eV with the supercell's settings. Unless it is said below, a deep level stays put while those edges move, so its depth changes by that edge's shift.", "With r²SCAN+rVV10, VASP also relaxed the states that are stable or nearly so in a larger supercell, of 96 atoms whose images lie 15.0 Å apart, and corrected them likewise. That changed their energies by +0.03 eV at 0, +0.08 eV at −1 and −0.02 eV at −2. In that cell they and the perfect crystal were last relaxed with four k-points in place of one, which by itself changed their energies by up to 0.01 eV, except that a state with a trapped or a widely spread carrier kept one, and takes that change from a state without it. The results include those changes, while the structures and the relaxation that follows a capture are the first cell's. Any other charge takes the change of the nearest one that was repeated. Counting from the valence-band top, the first cell alone gave (0/−1) at 0.29 eV; (−1/−2) at 0.56 eV. A still larger cell might move (−1/−2) by up to as much again, either way.", "At a charge of 0 and −1 the hole has a wide orbital made of the band's own states, so that hole's energy is counted from the valence-band top, and moves with it from r²SCAN to HSE06.", "At a charge of −2, it has 4 Sb at 2.66 Å, where Al had 4 Sb at 2.66 Å. At a charge of −1, with one unpaired electron and 43% of the atoms' spin on two Sb and one Ag, it has 4 Sb at 2.67 Å, where Al had 4 Sb at 2.66 Å. At a charge of 0, with two unpaired electrons and 45% of the atoms' spin on three Sb and one Ag, it has 4 Sb at 2.66 to 2.69 Å, where Al had 4 Sb at 2.66 Å.", "These energies put the crystal 4 meV per atom above its competing phases of other formulas, which is within the functional's error, so it is taken as level with them, which narrows the chemical potentials' range or fixes them.", "The following capture's numbers are only for information, and aren't settled, since a carrier has a wide orbital, which so small a cell confines. At a charge of −1 the defect can capture an electron from the conduction-band bottom, which frees 0.63 eV. The atoms then move, by 1.4 amu^½ Å in mass-weighted distance, and give 0.08 eV to phonons, so the emission peaks at 0.56 eV. Of that relaxation, 0.02 eV is the correction for the cell's size, mostly for the ions' polarisation beyond it. The motion and its forces are only those within the cell. They relax too little within the cell for the phonons' energy to be told from noise, but by a classical estimate the band is 0.15 eV wide at half its height at 300 K. As it came, that energy is 28 meV, for a Huang–Rhys factor of 2.7, which is only for information. The two states' parabolas cross 1.0 eV up, which is the classical barrier to capture without light. Any error in HSE06's gap passes into these energies.", "Where Ag has a partly filled d or f shell, its levels are less sure, since r²SCAN misplaces such a shell. The spin isn't settled, since in the first supercell, with no unpaired electrons the charge of 0 lies only about 0.04 eV higher than with two.", "These further numbers aren't settled. A state at a charge of +1 isn't counted, since a carrier is too loosely held for this method to be trusted on its energy. If it is counted, then by r²SCAN+rVV10's own states, at +2, +1, 0, −1 and −2, (+1/0) lies 0.01 eV above the valence-band top. A carrier in a wide orbital is counted from its band edge there, and moves with it from r²SCAN to HSE06. The energy of so spread a hole depends on the cell. At its one k-point, the perfect crystal's highest filled level lies 0.16 eV below the valence-band top.", "These numbers aren't settled, and are only for information. With the Fermi level at the valence-band top, the formation energy came out at 2.35 eV at a charge of +2.", "The charge −1 is stable by only 0.06 eV, which is within this method's error, so it may not be stable at all.", "The chemical potentials rest on energies at 0 K in r²SCAN+rVV10, by our DFT code, of the elements, the host and any competing phases, each relaxed within its symmetry and searched for lower magnetic states in small cells. Those phases were picked from lists of known and predicted crystals by earlier calculations and learned potentials' estimates, so one may have been missed. Unmeasured cells that seem to be only the host with a little of the guest weren't counted."], "on HSE06": ["Our DFT code then relaxed the perfect cell and seven of the defect's structures in HSE06, on the same lattice but without dispersion forces. The perfect cell's atoms moved by up to 0.01 Å, which gained 0.00 eV, and the defect's structures were given the same moves beforehand. The valence-band top and the gap of 1.09 eV are HSE06's by our DFT code for the crystal's own cell, whose atoms were relaxed likewise, but on a k-mesh and with its symmetry kept. That hardly changed the gap.", "A carrier is widely spread in the hybrid. In so small a cell such a hole's exchange with itself and the size correction tend to make its level too deep, and it may really be shallow.", "At each structure's end our DFT code searched for a lower electronic state, with the net spin free. The atoms were held in that search, so it can miss a state that is lower only once they have moved. At a charge of 0 it found a state 0.05 eV lower, with a net moment of 0.0 μB, which isn't counted, since a carrier is in a band or a wide orbital there, which gains too much by exchange with itself in so small a cell.", "With r²SCAN+rVV10, VASP also relaxed the states that are stable or nearly so in a larger supercell, of 96 atoms whose images lie 15.0 Å apart, and corrected them likewise. That changed their energies by +0.03 eV at 0, +0.08 eV at −1 and −0.02 eV at −2. In that cell they and the perfect crystal were last relaxed with four k-points in place of one, which by itself changed their energies by up to 0.01 eV, except that a state with a trapped or a widely spread carrier kept one, and takes that change from a state without it. HSE06 wasn't run in that cell, and its energies at those charges are given the same changes. A still larger cell might move a level by up to as much again, either way. Any other charge takes the change of the nearest one that was repeated.", "As the Fermi level rises through the gap, the defect's charge goes from 0 to −1, then −2. (0/−1) lies 0.23 eV above the valence-band top and 0.87 eV below the conduction-band bottom. (−1/−2) lies 0.54 eV above the valence-band top and 0.55 eV below the conduction-band bottom. No positive state was found to be stable in the gap (though the crossing (+2/0) lies only 0.14 eV inside the valence band).", "Counting from the valence-band top, the study from r²SCAN+rVV10's energies, in the same gap, has (0/−1) at 0.34 eV; (−1/−2) at 0.46 eV.", "At a charge of −2, it has 4 Sb at 2.68 Å, where Al had 4 Sb at 2.66 Å. At a charge of −1, with one unpaired electron and 44% of the atoms' spin on two Sb and one Ag, it has 4 Sb at 2.67 to 2.70 Å, where Al had 4 Sb at 2.66 Å. At a charge of 0, with two unpaired electrons and 45% of the atoms' spin on three Sb and one Ag, it has 4 Sb at 2.67 to 2.72 Å, where Al had 4 Sb at 2.66 Å.", "The defect's own relaxation in HSE06 gained 0.01 eV at +2, 0.01 eV at 0, 0.01 eV at −1 and 0.01 eV at −2. At a charge of 0 and −1 a carrier has a wide orbital, which in so small a cell gains up to 0.09 eV too much by exchange with itself, so it may be bound that much less.", "The following capture's numbers are only for information, and aren't settled, since a carrier has a wide orbital, which so small a cell confines. At a charge of −1 the defect can capture an electron from the conduction-band bottom, which frees 0.55 eV. The atoms then move, by 1.6 amu^½ Å in mass-weighted distance, and give 0.09 eV to phonons, so the emission peaks at 0.46 eV. Of that relaxation, 0.03 eV is the correction for the cell's size, mostly for the ions' polarisation beyond it. The motion and its forces are only those within the cell. They relax too little within the cell for the phonons' energy to be told from noise, but by a classical estimate the band is 0.16 eV wide at half its height at 300 K. As it came, that energy is 28 meV, for a Huang–Rhys factor of 3.4, which is only for information. The two states' parabolas cross 0.56 eV up, which is the classical barrier to capture without light. Any error in HSE06's gap passes into these energies.", "Where Ag has a partly filled d or f shell, its levels are less sure, since its starting structures and spins come from semilocal functionals, and a hybrid too can misplace such a shell.", "These further numbers aren't settled. Another state at a charge of 0 isn't counted, since a carrier has a wide orbital, which in so small a cell gains too much by exchange with itself. A state at a charge of +1 isn't counted, since a carrier is held only weakly or loosely, and a distortion that wasn't calculated might trap it. If they are counted, then by HSE06's own states, at +2, +1, 0, −1 and −2, (0/−1) lies 0.37 eV above the valence-band top, and the uncounted state at a charge of +1 misses being stable by 0.10 eV. The energy of so spread a hole depends on the cell. At its one k-point, the perfect crystal's highest filled level lies 0.19 eV below the valence-band top, and the hole gains up to 0.09 eV by exchange with itself."], "on DD-RSH-CAM": ["Our DFT code then relaxed the perfect cell and seven of the defect's structures in DD-RSH-CAM, on the same lattice but without dispersion forces. The perfect cell's atoms moved by up to 0.02 Å, which gained 0.02 eV, and the defect's structures were given the same moves beforehand. The valence-band top and the gap of 1.16 eV are DD-RSH-CAM's by our DFT code for the crystal's own cell, whose atoms were relaxed likewise, but on a k-mesh and with its symmetry kept. That narrowed the gap by 0.01 eV. DD-RSH-CAM's share of exact exchange falls from 100% at short range to 8% at long range, which is the inverse of the crystal's electronic permittivity, and is half way between at 0.4 Å.", "A carrier is widely spread in the hybrid. In so small a cell such a hole's exchange with itself and the size correction tend to make its level too deep, and it may really be shallow.", "At each structure's end our DFT code searched for a lower electronic state, with the net spin free. The atoms were held in that search, so it can miss a state that is lower only once they have moved. At a charge of 0 it found a state 0.07 eV lower, with a net moment of 0.0 μB, which isn't counted, since a carrier is in a band or a wide orbital there, which gains too much by exchange with itself in so small a cell.", "With r²SCAN+rVV10, VASP also relaxed the states that are stable or nearly so in a larger supercell, of 96 atoms whose images lie 15.0 Å apart, and corrected them likewise. That changed their energies by +0.03 eV at 0, +0.08 eV at −1 and −0.02 eV at −2. In that cell they and the perfect crystal were last relaxed with four k-points in place of one, which by itself changed their energies by up to 0.01 eV, except that a state with a trapped or a widely spread carrier kept one, and takes that change from a state without it. DD-RSH-CAM wasn't run in that cell, and its energies at those charges are given the same changes. A still larger cell might move a level by up to as much again, either way. Any other charge takes the change of the nearest one that was repeated.", "As the Fermi level rises through the gap, the defect's charge goes from 0 to −1, then −2. (0/−1) lies 0.26 eV above the valence-band top and 0.90 eV below the conduction-band bottom. (−1/−2) lies 0.57 eV above the valence-band top and 0.59 eV below the conduction-band bottom. No positive state was found to be stable in the gap (though the crossing (+2/0) lies only 0.10 eV inside the valence band).", "Counting from the valence-band top, the study from r²SCAN+rVV10's energies, in HSE06's gap of 1.1 eV, has (0/−1) at 0.34 eV; (−1/−2) at 0.46 eV. That puts (0/−1) 0.75 eV and (−1/−2) 0.63 eV below HSE06's conduction-band bottom.", "At a charge of −2, it has 4 Sb at 2.68 Å, where Al had 4 Sb at 2.65 Å. At a charge of −1, with one unpaired electron and 42% of the atoms' spin on two Sb and one Ag, it has 4 Sb at 2.68 to 2.71 Å, where Al had 4 Sb at 2.65 Å. At a charge of 0, with two unpaired electrons and 43% of the atoms' spin on three Sb and one Ag, it has 4 Sb at 2.68 to 2.72 Å, where Al had 4 Sb at 2.65 Å.", "The defect's own relaxation in DD-RSH-CAM gained 0.02 eV at +2, 0.02 eV at 0, 0.02 eV at −1 and 0.01 eV at −2. At a charge of 0 and −1 a carrier has a wide orbital, which in so small a cell gains up to 0.14 eV too much by exchange with itself, so it may be bound that much less.", "The following capture's numbers are only for information, and aren't settled, since a carrier has a wide orbital, which so small a cell confines. At a charge of −1 the defect can capture an electron from the conduction-band bottom, which frees 0.59 eV. The atoms then move, by 1.6 amu^½ Å in mass-weighted distance, and give 0.09 eV to phonons, so the emission peaks at 0.50 eV. Of that relaxation, 0.03 eV is the correction for the cell's size, mostly for the ions' polarisation beyond it. The motion and its forces are only those within the cell. They relax too little within the cell for the phonons' energy to be told from noise, but by a classical estimate the band is 0.16 eV wide at half its height at 300 K. As it came, that energy is 28 meV, for a Huang–Rhys factor of 3.1, which is only for information. The two states' parabolas cross 0.72 eV up, which is the classical barrier to capture without light. Any error in DD-RSH-CAM's gap passes into these energies.", "Where Ag has a partly filled d or f shell, its levels are less sure, since its starting structures and spins come from semilocal functionals, and a hybrid too can misplace such a shell.", "These further numbers aren't settled. Another state at a charge of 0 isn't counted, since a carrier has a wide orbital, which in so small a cell gains too much by exchange with itself. A state at a charge of +1 isn't counted, since a carrier is held only weakly or loosely, and a distortion that wasn't calculated might trap it. If they are counted, then by DD-RSH-CAM's own states, at +2, +1, 0, −1 and −2, (0/−1) lies 0.42 eV above the valence-band top, and the uncounted state at a charge of +1 misses being stable by 0.06 eV. The energy of so spread a hole depends on the cell. At its one k-point, the perfect crystal's highest filled level lies 0.19 eV below the valence-band top, and the hole gains up to 0.14 eV by exchange with itself."]}, "run_times": ["HSE06 single point, with a search for lower states, in our DFT code, 2 runs (48 atoms): 110 to 322 s each on 8 vCPUs (AMD EPYC, Intel Xeon).", "HSE06 relaxation, with a search for lower states, in our DFT code, 8 runs (48 atoms): 96 to 1,420 s each on 8 vCPUs (AMD EPYC, Intel Xeon).", "HSE06 band edges of the host in our DFT code, 2 runs (4 atoms): 9 to 13 s each on 16 vCPUs (AMD EPYC, Intel Xeon).", "HSE06 relaxation of the host's own cell in our DFT code (4 atoms): 20 s on 8 vCPUs (Intel Xeon).", "DD-RSH-CAM single point, with a search for lower states, in our DFT code, 2 runs (48 atoms): 130 to 326 s each on 8 vCPUs (AMD EPYC, Intel Xeon).", "DD-RSH-CAM relaxation, with a search for lower states, in our DFT code, 8 runs (48 atoms): 146 to 1,953 s each on 8 vCPUs (AMD EPYC, Intel Xeon).", "DD-RSH-CAM band edges of the host in our DFT code, 2 runs (4 atoms): 12 s each on 16 vCPUs (AMD EPYC).", "DD-RSH-CAM relaxation of the host's own cell in our DFT code (4 atoms): 11 s on 8 vCPUs (AMD EPYC).", "HSE06 single point of a reference in our DFT code, 2 runs (1 atoms): 9 s each on 8 vCPUs (AMD EPYC).", "r²SCAN+rVV10 single point, with a search for lower states, in our DFT code, 4 runs (48 atoms): 38 to 309 s each on 8 vCPUs (AMD EPYC, Intel Xeon).", "r²SCAN+rVV10 single point of a reference in our DFT code, 2 runs (1 atoms): 4 s each on 8 vCPUs (AMD EPYC)."]}